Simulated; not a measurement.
{"material": "amorphous Ba₅₀Hf₂₇Ta₂₃ oxide", "nominal_atomic_percent": {"Ba": 19.12, "Hf": 10.33, "O": 61.76, "Ta": 8.8}, "how_its_cells_were_made": "The learned potential PET-MAD-S 1.6 cooled 6 melts of about 99 atoms (starting temperature 4500 K) at 99 K/ps, with its pressure corrected to DFT's, to 45% of their starting temperature, and then to 300 K in a few ps. VASP, in r²SCAN+rVV10 without spin, then relaxed each glass's atoms and volume at 0 K. Springs kept the hot anions from pairing. So fast a quench leaves more disorder than a real glass has, and the composition may really crystallise or unmix.", "cell": "Number 4 of 6. One cell's values scatter about the glass's.", "atoms_in_the_cell": {"Ba": 19, "Hf": 10, "O": 59, "Ta": 8}, "structure": {"method": "A learned potential's quench, last relaxed in r²SCAN+rVV10 by our DFT code.", "cubic_cell_side_angstrom": 11.705, "positions_angstrom": {"Ba": [[5.25, 1.04, 2.19], [3.3, 10.78, 0.04], [8.76, 10.71, 8.06], [0.12, 10.86, 3.28], [11.65, 9.53, 10.39], [3.71, 3.76, 11.28], [4.59, 5.08, 7.93], [2.81, 8.14, 6.46], [6.99, 7.25, 5.88], [2.53, 1.3, 4.9], [11.48, 2.17, 8.14], [9.21, 7.35, 1.56], [0.74, 4.72, 5.74], [9.7, 2.85, 3.77], [7.82, 6.69, 9.86], [7.74, 10.27, 3.47], [1.56, 7.32, 2.08], [0.69, 1.48, 11.47], [7.23, 1.7, 10.29]], "Hf": [[4.34, 9.25, 2.88], [7.0, 10.16, 11.5], [5.66, 7.02, 1.18], [9.92, 3.83, 11.48], [5.45, 11.17, 6.06], [0.67, 5.6, 10.58], [5.91, 3.14, 5.07], [3.92, 5.42, 4.18], [5.09, 9.52, 8.89], [3.41, 7.29, 10.54]], "O": [[10.51, 5.81, 11.52], [1.62, 4.9, 0.66], [3.27, 9.27, 9.89], [6.97, 9.24, 9.38], [3.07, 5.61, 5.95], [9.92, 8.34, 8.99], [2.07, 5.1, 3.31], [5.97, 3.02, 0.54], [5.42, 10.31, 1.46], [0.7, 8.9, 7.91], [2.57, 5.57, 9.72], [5.26, 9.28, 6.84], [8.66, 11.1, 10.62], [3.63, 7.49, 3.85], [5.65, 5.09, 5.34], [0.71, 2.84, 3.88], [9.77, 1.72, 11.51], [6.84, 2.94, 3.3], [7.32, 11.1, 5.93], [11.55, 11.38, 8.51], [9.57, 0.46, 2.65], [2.83, 1.22, 10.0], [11.7, 0.65, 5.91], [2.49, 2.27, 7.35], [8.71, 1.88, 8.18], [8.7, 3.77, 1.49], [6.06, 8.06, 2.87], [7.73, 3.18, 5.97], [3.88, 8.05, 0.88], [5.47, 11.02, 10.46], [7.3, 5.75, 0.81], [4.85, 6.03, 11.22], [9.53, 7.18, 6.53], [10.7, 9.68, 5.91], [1.36, 7.47, 11.14], [5.08, 1.52, 6.02], [11.68, 6.1, 8.64], [2.03, 10.58, 6.02], [6.89, 8.19, 0.13], [4.98, 2.7, 8.99], [2.55, 10.07, 2.48], [8.68, 7.98, 4.13], [10.17, 4.07, 7.02], [11.68, 3.65, 10.36], [2.47, 2.27, 1.61], [4.92, 10.75, 4.19], [11.27, 11.17, 0.67], [4.1, 3.3, 4.12], [5.34, 5.26, 2.4], [8.74, 3.99, 9.86], [11.37, 3.29, 1.45], [10.54, 5.79, 3.96], [0.31, 7.22, 5.9], [4.68, 7.48, 8.86], [11.25, 8.45, 3.24], [7.27, 5.18, 7.84], [7.38, 0.36, 0.93], [8.82, 9.85, 1.14], [4.5, 11.45, 7.96]], "Ta": [[10.44, 7.49, 4.68], [0.32, 10.71, 6.77], [9.38, 0.04, 0.79], [8.5, 3.69, 7.66], [1.33, 3.63, 2.24], [3.76, 1.45, 8.43], [6.83, 4.13, 1.71], [11.04, 7.56, 7.7]]}}, "density": {"method": "The volume that VASP's r²SCAN+rVV10 gave after the learned potential's quench.", "known_error": "It was 4% from the measured density (root mean square) in 45 oxide glasses and dense films.", "g_per_cm3": 7.03}, "thermal_conductivity": {"method": "Calculated by the harmonic theory of Allen and Feldman, in r²SCAN+rVV10 without spin, by our plane-wave PAW DFT code. That relaxed the cell's atoms again at its volume, to 0.003 eV/Å, and found its force constants by perturbation theory, at 500 eV and Γ. They were interpolated to 4×4×4 wavevectors, with the long-ranged forces of the Born charges. A mode's diffusivity sums its couplings to the others by the heat flux, and we gave that sum's delta function a Gaussian's standard deviation of 0.88 meV, which is four spacings of the lower half of the modes. The modes have Bose–Einstein statistics, and the structure is frozen at every temperature. Anharmonicity, the long free paths of sound waves, any electrons' heat and a film's interfaces are left out.", "known_error": "It usually reads low, and it failed its check on films. For about 55 bulk oxide glasses at room temperature, it gave a median 0.8 of the measured value, and 0.65 to 1.1 for eight in ten. About a quarter of those were measured as diffusivities, which we multiplied by our own heat capacities. For 19 oxide and nitride films the median was 0.8 too, but that range was 0.5 to 1.6, and it predicted the changes between one laboratory's films no better than assuming none. In–Zn and In–Ga–Zn oxides read 0.45 to 0.75, and no oxide of Hf or Zr could be checked. Other temperatures are nearly unchecked, and the cold values can be much lower still, as Si₃N₄'s was at 100 K.", "cautions": ["Some of these results are doubtful; see the notes after them."], "at_300_k_w_per_m_k": 0.546, "along_x_y_and_z_at_300_k_w_per_m_k": [0.541, 0.538, 0.558], "by_temperature_w_per_m_k": {"100 K": 0.326, "150 K": 0.41, "200 K": 0.472, "250 K": 0.515, "300 K": 0.546, "400 K": 0.583, "500 K": 0.604, "600 K": 0.616}, "notes_on_the_results": {"cautions": ["In this cell, some interpolated modes away from Γ are imaginary, and are left out."]}}, "dielectric_response": {"method": "Perturbation theory in r²SCAN+rVV10 by our DFT code, on a shifted 2×2×2 mesh, with the ions' part from the harmonic modes at Γ. One soft mode can dominate that part in a cell.", "known_error": "These weren't themselves checked against measurements. In 356 oxide cells both constants were a median 2% above those of a method in VASP, whose static constant erred by about 25% against measured oxides. That one was 1.6 to 1.8 times too high for five of nine films with much La or Zr, and only 0.4 to 0.6 of the four highest measured constants, those of Nb₂O₅, SrTa₂O₆, LaLuO₃ and a bismuth borate.", "electronic_dielectric_constant": 3.72, "static_dielectric_constant": 16.9, "mean_born_charges_e": {"Ba": 2.77, "Hf": 4.59, "O": -2.34, "Ta": 4.91}}, "run_times": ["r²SCAN+rVV10 relaxation, perturbation theory with a field and Allen–Feldman sums in our DFT code (96 atoms): 723 s on 16 vCPUs (AMD EPYC)."]}